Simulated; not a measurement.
{"material": "amorphous Si₇₀H₁₁N₁₁C₈ at 2.339 g/cm³", "family": "covalent amorphous films", "design": {"base": "Si", "second": "N", "second_percent": 11, "third": "C", "third_percent": 8, "fourth": "H", "fourth_percent": 11, "packing": 97}, "nominal_atomic_percent": {"C": 8.0, "H": 11.0, "N": 11.0, "Si": 70.0}, "method": "One cell of this glass, which learned potentials quenched from the melt and DFT then relaxed. One cell's values scatter about the glass's. Springs hindered gas molecules from forming while it was hot, and where there is Si they also hinder any O from bonding to C or H. The density is an input. So fast a quench leaves far more dangling bonds than a real film has, and the composition may really crystallise or unmix. VASP then calculated the cells in r²SCAN+rVV10 at one k-point, without spin. A cell counts as relaxed if no force is over 0.15 eV/Å. A learned potential proposes how the ions follow a strain or a field, and directions in which it slides are pinned. That can leave one cell's modulus a fifth too high. The moduli are Voigt's averages, an upper bound. Neighbours are counted within 0.4 Å of the sum of their covalent radii but not across four-membered rings, and their means are over the atoms other than hydrogen. The mean bond length averages each kind of bond's median, and leaves out bonds to hydrogen. The formation energy is from the elements' crystals and molecules, whose runs had their own cutoff and k-meshes, with no correction. The electrons' responses are plain r²SCAN's. The spectrum is of independent electrons on a finer mesh, with the empty bands raised by HSE06's shift. The index is at 633 nm, from ε∞ in a finite field, with that spectrum's dispersion. A defect's absorption can pull a cell's index below √ε∞.", "check_against_measurements": {"summary": "Against measurements on deposited films, at their measured densities, this method's mean error, and its root-mean-square error in a change, were: Young's modulus 15% high and 31% (9 cases, and 4 with no value); index 31% high and 76% (10 cases, and 7 with no value); dielectric constant κ 4% low and 23% (13 cases, and 1 with no value). Over amorphous materials of all sorts, they were 1% high and 2% for 50 bond lengths, and 1% high and 13% for 53 coordination numbers. The index did no better than predicting no change. No formation energy or thermal conductivity was compared.", "properties": {"Young's modulus": {"bar": "missed, with an error in a change of 31%, against a bar of 22% and 143% for predicting no change", "least_change_taken_as_resolved": "37%"}, "dielectric constant κ": {"bar": "missed, with an error in a change of 23%, against a bar of 15% and 40% for predicting no change", "least_change_taken_as_resolved": "27%"}, "mean bond length": {"bar": "missed, with an error in a change of 2.7% among films, against a bar of 2% and 22% for predicting no change", "least_change_taken_as_resolved": "4%"}, "mean coordination number": {"bar": "missed, with an error in a change of 13% (15% among films), against a bar of 10% and 69% for predicting no change", "least_change_taken_as_resolved": "17%"}}, "failed": {"refractive index": "an error in a change of 76%, against a bar of 3.5% and 18% for predicting no change"}}, "atoms_in_the_cell": {"C": 9, "H": 12, "N": 12, "Si": 77}, "density_g_per_cm3": 2.339, "youngs_modulus_gpa": 126.326, "mean_coordination": 3.867, "mean_bond_length_angstrom": 2.169, "formation_energy_ev_per_atom": 0.003, "pressure_gpa": -2.061, "bulk_modulus_gpa": 78.735, "shear_modulus_gpa": 51.244, "failures": [], "structure_from_the_learned_potential": {"cubic_cell_side_angstrom": 12.028, "positions_angstrom": {"C": [[0.109, 0.453, 11.965], [1.031, 1.978, 5.272], [5.791, 10.812, 2.644], [2.96, 11.483, 1.132], [4.544, 6.635, 11.558], [2.474, 2.445, 0.245], [3.172, 3.156, 3.373], [4.85, 9.772, 11.644], [11.566, 3.27, 0.954]], "H": [[5.842, 0.691, 5.937], [3.154, 2.728, 6.917], [1.628, 9.757, 8.25], [10.288, 5.42, 2.199], [2.804, 11.725, 6.452], [10.839, 7.408, 1.121], [9.742, 1.241, 0.757], [8.997, 3.53, 1.68], [1.453, 4.043, 8.084], [11.723, 3.436, 3.459], [3.349, 5.575, 9.266], [11.174, 9.726, 8.526]], "N": [[10.353, 1.381, 3.018], [2.172, 8.594, 11.904], [0.758, 4.344, 10.595], [4.876, 1.466, 1.829], [3.281, 0.269, 3.963], [3.494, 8.307, 9.433], [1.986, 5.27, 0.932], [1.123, 1.342, 2.506], [4.639, 9.694, 7.294], [6.503, 8.176, 1.252], [3.77, 8.867, 2.032], [4.639, 4.242, 1.135]], "Si": [[11.27, 11.022, 0.903], [3.081, 5.69, 5.952], [2.381, 9.651, 1.315], [11.899, 0.83, 6.032], [10.632, 8.592, 7.719], [6.76, 6.488, 4.556], [5.813, 10.14, 10.078], [4.659, 5.562, 9.979], [0.346, 11.738, 10.197], [9.609, 11.926, 2.367], [9.87, 1.235, 4.717], [11.823, 5.83, 10.438], [6.34, 6.64, 8.698], [1.673, 0.859, 0.915], [1.229, 3.234, 9.314], [4.505, 7.191, 4.84], [5.904, 0.89, 0.446], [8.167, 8.245, 3.616], [8.55, 3.244, 4.924], [4.548, 11.171, 8.334], [11.703, 2.253, 2.485], [8.337, 8.861, 7.373], [10.296, 4.912, 5.118], [6.377, 4.482, 1.254], [4.996, 8.585, 8.597], [4.705, 3.43, 4.389], [9.156, 2.834, 10.543], [11.868, 8.431, 5.757], [11.211, 9.685, 11.013], [2.17, 1.636, 3.886], [1.276, 6.953, 6.961], [4.535, 9.452, 5.563], [10.836, 1.855, 11.952], [9.602, 5.149, 10.99], [1.508, 6.21, 2.381], [7.649, 6.685, 6.769], [3.562, 7.266, 2.703], [1.886, 8.368, 8.774], [8.152, 10.684, 5.917], [3.06, 2.203, 10.424], [11.769, 1.345, 8.473], [0.399, 10.547, 4.837], [5.293, 9.401, 1.418], [0.818, 8.054, 10.875], [5.202, 3.309, 10.14], [7.931, 6.802, 10.55], [2.774, 11.954, 9.755], [7.962, 10.119, 9.382], [4.218, 3.732, 6.615], [8.131, 11.984, 7.937], [10.064, 4.414, 1.136], [2.148, 4.678, 4.036], [3.792, 2.829, 1.605], [9.906, 10.876, 4.467], [6.479, 10.052, 4.292], [9.513, 5.36, 7.238], [2.806, 11.046, 5.11], [6.323, 6.732, 0.269], [6.975, 2.826, 11.624], [0.343, 3.631, 4.972], [4.23, 12.003, 2.521], [8.057, 9.063, 1.27], [5.977, 0.775, 7.428], [1.203, 3.881, 0.201], [9.009, 8.872, 11.06], [3.731, 8.317, 11.155], [7.334, 11.398, 1.641], [8.249, 3.409, 7.266], [11.372, 6.392, 8.24], [9.445, 1.813, 8.459], [11.613, 7.589, 2.389], [5.991, 3.052, 7.972], [0.422, 9.792, 2.528], [3.708, 5.693, 0.93], [10.353, 7.267, 4.305], [6.76, 4.238, 3.646], [4.068, 11.472, 11.637]]}}, "structure_relaxed_by_dft": {"cubic_cell_side_angstrom": 12.028, "positions_angstrom": {"C": [[0.089, 0.452, 11.968], [1.016, 1.975, 5.293], [5.777, 10.814, 2.65], [2.939, 11.49, 1.155], [4.544, 6.645, 11.566], [2.462, 2.444, 0.24], [3.165, 3.151, 3.374], [4.862, 9.79, 11.653], [11.564, 3.279, 0.962]], "H": [[5.88, 0.733, 5.91], [3.153, 2.68, 6.928], [1.636, 9.738, 8.232], [10.339, 5.477, 2.172], [2.835, 11.734, 6.493], [10.906, 7.433, 1.057], [9.708, 1.255, 0.76], [8.995, 3.59, 1.722], [1.464, 4.062, 8.071], [11.629, 3.466, 3.459], [3.356, 5.601, 9.238], [11.166, 9.707, 8.506]], "N": [[10.328, 1.355, 3.01], [2.164, 8.607, 11.89], [0.778, 4.349, 10.589], [4.864, 1.47, 1.833], [3.301, 0.292, 3.998], [3.516, 8.309, 9.44], [1.975, 5.281, 0.93], [1.106, 1.36, 2.519], [4.678, 9.721, 7.323], [6.499, 8.169, 1.261], [3.764, 8.863, 2.018], [4.624, 4.235, 1.113]], "Si": [[11.277, 10.999, 0.901], [3.095, 5.661, 5.949], [2.367, 9.656, 1.316], [11.904, 0.769, 6.055], [10.632, 8.587, 7.666], [6.763, 6.517, 4.542], [5.835, 10.213, 10.104], [4.659, 5.586, 9.969], [0.339, 11.754, 10.183], [9.574, 11.922, 2.334], [9.864, 1.149, 4.722], [11.833, 5.827, 10.435], [6.359, 6.66, 8.709], [1.655, 0.867, 0.924], [1.227, 3.241, 9.293], [4.498, 7.209, 4.86], [5.889, 0.894, 0.447], [8.241, 8.352, 3.652], [8.55, 3.189, 4.919], [4.568, 11.21, 8.349], [11.68, 2.264, 2.514], [8.322, 8.845, 7.337], [10.292, 4.872, 5.11], [6.366, 4.475, 1.264], [5.036, 8.627, 8.639], [4.754, 3.267, 4.378], [9.128, 2.829, 10.552], [11.902, 8.418, 5.718], [11.218, 9.679, 10.984], [2.153, 1.638, 3.907], [1.292, 6.933, 6.963], [4.507, 9.47, 5.589], [10.823, 1.864, 11.958], [9.609, 5.144, 10.984], [1.505, 6.22, 2.384], [7.642, 6.667, 6.761], [3.545, 7.282, 2.72], [1.911, 8.362, 8.774], [8.149, 10.704, 5.903], [3.06, 2.212, 10.415], [11.772, 1.364, 8.477], [0.392, 10.544, 4.84], [5.291, 9.402, 1.416], [0.825, 8.041, 10.866], [5.188, 3.332, 10.141], [7.946, 6.804, 10.56], [2.773, 11.95, 9.776], [7.966, 10.101, 9.351], [4.223, 3.675, 6.596], [8.168, 11.984, 7.933], [10.078, 4.441, 1.144], [2.142, 4.66, 4.027], [3.77, 2.83, 1.599], [9.859, 10.71, 4.363], [6.43, 10.062, 4.324], [9.512, 5.349, 7.231], [2.784, 11.067, 5.136], [6.328, 6.723, 0.281], [6.953, 2.835, 11.629], [0.34, 3.608, 4.989], [4.219, 12.006, 2.542], [8.048, 9.059, 1.299], [6.0, 0.78, 7.413], [1.199, 3.877, 0.207], [9.006, 8.886, 11.073], [3.747, 8.325, 11.167], [7.326, 11.397, 1.621], [8.253, 3.402, 7.261], [11.367, 6.392, 8.23], [9.45, 1.821, 8.469], [11.617, 7.604, 2.364], [6.0, 3.057, 7.976], [0.43, 9.797, 2.545], [3.708, 5.696, 0.934], [10.384, 7.221, 4.288], [6.755, 4.24, 3.65], [4.042, 11.472, 11.661]]}}, "run_times": ["melt and quenches on learned NEPs in LAMMPS, and an anneal on PET-MAD-S 1.6, 6 runs (107 to 110 atoms): 4,404 to 5,458 s each on 4 vCPUs (AMD EPYC).", "r²SCAN+rVV10 relaxation in VASP, 6 runs (107 to 110 atoms): 419 to 822 s each on 16 vCPUs (AMD EPYC, Intel Xeon).", "r²SCAN response to a field in VASP, 3 runs (109 to 110 atoms): 909 to 2,118 s each on 16 vCPUs (AMD EPYC, Intel Xeon).", "r²SCAN+rVV10 force constants in VASP, 3 runs (109 to 110 atoms): 597 to 681 s each on 16 vCPUs (AMD EPYC, Intel Xeon).", "r²SCAN+rVV10 elastic constants in VASP, 6 runs (107 to 110 atoms): 862 to 3,352 s each on 16 vCPUs (AMD EPYC, Intel Xeon).", "HSE06 levels in VASP, 4 runs (107 to 110 atoms): 115 to 253 s each on 16 vCPUs (AMD EPYC, Intel Xeon).", "r²SCAN optical spectrum in VASP, 4 runs (107 to 110 atoms): 519 to 946 s each on 16 vCPUs (AMD EPYC, Intel Xeon).", "r²SCAN response to a field in VASP, with no result: 77 s on 16 vCPUs (Intel Xeon)."]}